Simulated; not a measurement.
{"material": "amorphous Hf₅₇Nb₄₃ oxide", "family": "amorphous high-κ oxides", "design": {"base": "Hf", "second": "Nb", "second_percent": 43, "third": null, "third_percent": 0, "fourth": null, "fourth_percent": 0, "nitrogen": 0}, "nominal_atomic_percent": {"Hf": 17.73, "Nb": 13.37, "O": 68.9}, "method": "One cell of this glass, which learned potentials quenched from the melt and DFT then relaxed. One cell's values scatter about the glass's. Springs kept the hot anions from pairing. So fast a quench leaves more disorder than a real glass has, and the composition may really crystallise or unmix. VASP then calculated the cells in r²SCAN+rVV10 at one k-point, without spin. A cell counts as relaxed if no force is over 0.15 eV/Å. A learned potential proposes how the ions follow a strain or a field, and directions in which it slides are pinned. That can leave one cell's modulus a fifth too high. The moduli are Voigt's averages, an upper bound. Neighbours are counted within 1.32 times the cation's usual distance to its three nearest anions, and their means are over the cations. The mean bond length averages each kind of bond's median. The formation energy is from the elements' crystals and molecules, whose runs had their own cutoff and k-meshes, with no correction. The electrons' responses are plain r²SCAN's. The spectrum is of independent electrons on a finer mesh, with the empty bands raised by HSE06's shift. Tauc's line is fitted where α is 30,000 to 200,000 per cm, and no gap is given where it ends well below the cells' lowest transitions. The index is at 633 nm, from ε∞ in a finite field, with that spectrum's dispersion.", "check_against_measurements": {"summary": "Against measurements on dense films and bulk glasses of oxides and oxynitrides, this method's mean error, and its root-mean-square error in a change, were: density 1% low and 5% (45 cases); Young's modulus 18% low and 21% (29 cases); index 1% high and 3% (34 cases); dielectric constant κ 3% low and 37% (76 cases); Tauc gap 13% low and 23% (31 cases, and 1 with no value). Over amorphous materials of all sorts, they were 1% high and 2% for 50 bond lengths, and 1% high and 13% for 53 coordination numbers. No formation energy or thermal conductivity was compared.", "properties": {"density": {"bar": "met", "least_change_taken_as_resolved": "12%"}, "Young's modulus": {"bar": "missed, with an error in a change of 21% (23% among films), against a bar of 11% and 64% for predicting no change", "least_change_taken_as_resolved": "26%"}, "refractive index": {"bar": "missed, with an error in a change of 4.1% among films, against a bar of 3.5% and 19% for predicting no change", "least_change_taken_as_resolved": "7%"}, "dielectric constant κ": {"bar": "missed, with an error in a change of 37% (45% among films), against a bar of 15% and 90% for predicting no change", "least_change_taken_as_resolved": "57%"}, "Tauc gap": {"bar": "missed, with an error in a change of 23%, against a bar of 9% and 39% for predicting no change", "least_change_taken_as_resolved": "26%"}, "mean bond length": {"bar": "missed, with an error in a change of 2.7% among films, against a bar of 2% and 22% for predicting no change", "least_change_taken_as_resolved": "4%"}, "mean coordination number": {"bar": "missed, with an error in a change of 13% (15% among films), against a bar of 10% and 69% for predicting no change", "least_change_taken_as_resolved": "17%"}}}, "atoms_in_the_cell": {"Hf": 18, "Nb": 12, "O": 66}, "density_g_per_cm3": 7.587, "youngs_modulus_gpa": 146.218, "mean_coordination": 6.367, "mean_bond_length_angstrom": 2.073, "formation_energy_ev_per_atom": -3.371, "static_dielectric_constant": 22.644, "refractive_index": 2.2, "tauc_gap_ev": 4.279, "bulk_modulus_gpa": 148.195, "shear_modulus_gpa": 54.74, "electronic_dielectric_constant": 4.644, "hse06_gap_between_levels_at_gamma_ev": 3.937, "failures": [], "structure_from_the_learned_potential": {"cubic_cell_side_angstrom": 10.577, "positions_angstrom": {"Hf": [[0.676, 4.137, 7.361], [8.071, 0.945, 9.947], [5.6, 3.326, 8.998], [5.891, 5.676, 4.596], [2.74, 5.671, 9.999], [0.776, 5.862, 1.993], [8.339, 4.861, 6.719], [5.842, 2.282, 1.362], [9.299, 9.646, 4.416], [8.233, 6.94, 1.741], [2.071, 9.035, 8.41], [6.64, 9.735, 2.459], [4.093, 9.27, 5.449], [0.847, 2.545, 10.257], [3.987, 6.226, 7.153], [3.281, 0.445, 0.245], [0.065, 9.097, 0.943], [5.53, 8.503, 9.911]], "Nb": [[3.919, 2.256, 3.78], [1.075, 6.814, 5.524], [10.308, 1.272, 6.832], [0.59, 1.41, 3.151], [2.974, 1.446, 7.294], [7.149, 0.432, 6.947], [7.65, 2.219, 4.23], [3.504, 8.33, 2.571], [6.901, 7.94, 7.014], [4.752, 5.458, 1.747], [9.813, 6.748, 9.145], [8.838, 3.883, 1.169]], "O": [[4.238, 6.712, 3.331], [10.16, 7.504, 2.157], [9.477, 2.251, 0.204], [0.349, 7.821, 8.15], [1.501, 1.293, 1.198], [0.011, 10.14, 2.696], [4.678, 4.886, 5.865], [9.333, 5.238, 2.512], [3.806, 1.067, 5.222], [8.854, 0.594, 8.018], [9.616, 3.222, 6.348], [6.547, 1.778, 5.784], [7.414, 6.438, 5.713], [2.882, 7.231, 8.797], [5.236, 9.261, 3.748], [2.689, 9.266, 3.908], [0.312, 3.988, 1.1], [8.221, 6.83, 7.963], [4.345, 9.492, 1.299], [0.023, 2.341, 8.445], [4.587, 1.88, 10.32], [4.528, 6.806, 0.438], [1.734, 4.082, 9.229], [5.944, 1.641, 3.398], [2.774, 5.14, 1.425], [7.498, 3.154, 2.355], [5.224, 7.44, 5.799], [1.601, 2.449, 6.492], [6.747, 8.271, 1.012], [6.514, 1.337, 8.46], [7.179, 2.816, 10.408], [0.063, 8.292, 5.097], [8.044, 8.428, 3.267], [9.673, 2.42, 3.297], [5.272, 4.165, 0.526], [1.57, 9.592, 10.267], [9.757, 4.912, 8.505], [4.006, 9.677, 9.414], [2.062, 2.586, 3.619], [0.417, 0.665, 4.876], [10.272, 5.674, 6.116], [2.361, 1.348, 9.135], [6.64, 0.469, 0.841], [9.284, 10.281, 0.269], [0.801, 10.48, 7.422], [9.156, 7.794, 10.549], [8.737, 0.879, 5.577], [8.134, 9.151, 6.149], [8.017, 0.356, 3.347], [3.249, 10.14, 7.101], [2.716, 7.821, 6.235], [8.252, 5.371, 0.237], [7.01, 9.244, 8.715], [5.773, 9.745, 6.544], [5.496, 7.275, 8.292], [7.38, 4.061, 4.859], [6.938, 4.177, 7.858], [4.236, 4.93, 8.777], [3.94, 1.432, 2.116], [2.1, 5.445, 6.795], [1.457, 6.046, 3.911], [4.723, 3.987, 3.281], [0.761, 6.308, 10.428], [2.002, 7.767, 1.681], [6.514, 5.899, 2.535], [4.361, 2.523, 7.549]]}}, "structure_relaxed_by_dft": {"cubic_cell_side_angstrom": 10.562, "positions_angstrom": {"Hf": [[0.7, 4.14, 7.351], [7.993, 0.85, 9.928], [5.611, 3.362, 8.986], [5.852, 5.599, 4.573], [2.726, 5.681, 9.984], [0.757, 5.821, 1.997], [8.351, 4.835, 6.663], [5.796, 2.281, 1.36], [9.303, 9.623, 4.412], [8.216, 6.915, 1.76], [2.072, 9.044, 8.413], [6.618, 9.731, 2.478], [4.087, 9.27, 5.457], [0.828, 2.543, 10.225], [4.002, 6.233, 7.156], [3.26, 0.461, 0.254], [0.062, 9.06, 0.952], [5.57, 8.592, 9.914]], "Nb": [[3.918, 2.246, 3.794], [1.096, 6.805, 5.52], [10.295, 1.277, 6.805], [0.58, 1.406, 3.12], [2.975, 1.445, 7.283], [7.145, 0.432, 6.967], [7.598, 2.164, 4.222], [3.513, 8.306, 2.57], [6.921, 7.861, 6.879], [4.743, 5.474, 1.722], [9.792, 6.734, 9.133], [8.794, 3.831, 1.142]], "O": [[4.225, 6.667, 3.329], [10.15, 7.47, 2.168], [9.45, 2.228, 0.146], [0.361, 7.79, 8.133], [1.468, 1.292, 1.2], [0.029, 10.101, 2.706], [4.65, 4.843, 5.871], [9.307, 5.203, 2.502], [3.798, 1.029, 5.231], [8.865, 0.606, 8.007], [9.613, 3.216, 6.318], [6.464, 1.719, 5.734], [7.435, 6.42, 5.617], [2.883, 7.228, 8.765], [5.238, 9.191, 3.769], [2.691, 9.246, 3.908], [0.294, 3.965, 1.081], [8.204, 6.866, 7.926], [4.355, 9.509, 1.331], [0.048, 2.358, 8.401], [4.583, 1.87, 10.277], [4.511, 6.822, 0.443], [1.736, 4.096, 9.21], [5.903, 1.525, 3.359], [2.767, 5.129, 1.417], [7.456, 3.113, 2.369], [5.225, 7.375, 5.761], [1.602, 2.448, 6.466], [6.727, 8.248, 1.044], [6.525, 1.478, 8.372], [7.16, 2.785, 10.409], [0.078, 8.269, 5.075], [8.046, 8.421, 3.268], [9.658, 2.426, 3.257], [5.26, 4.161, 0.515], [1.554, 9.587, 10.266], [9.741, 4.911, 8.49], [3.968, 9.66, 9.441], [2.065, 2.55, 3.642], [0.372, 0.657, 4.863], [10.271, 5.67, 6.122], [2.344, 1.344, 9.13], [6.589, 0.458, 0.862], [9.258, 10.258, 0.313], [0.839, 10.475, 7.391], [9.121, 7.764, 10.546], [8.687, 0.893, 5.586], [8.18, 9.127, 6.177], [8.032, 0.359, 3.337], [3.308, 10.121, 7.143], [2.733, 7.822, 6.225], [8.215, 5.335, 0.226], [7.004, 9.555, 8.893], [5.818, 9.662, 6.548], [5.56, 7.388, 8.267], [7.359, 4.024, 4.872], [6.94, 4.253, 7.849], [4.254, 4.973, 8.775], [3.886, 1.465, 2.102], [2.126, 5.445, 6.777], [1.457, 6.021, 3.906], [4.753, 3.946, 3.27], [0.754, 6.318, 10.426], [2.007, 7.762, 1.676], [6.502, 5.883, 2.531], [4.321, 2.565, 7.561]]}}, "run_times": ["melt and quench on the learned potential PET-MAD-S 1.6 (with VASP's single points, to correct its pressure), 6 runs (96 to 103 atoms): 6,613 to 10,431 s each on 4 vCPUs (AMD EPYC).", "r²SCAN+rVV10 relaxation in VASP, 6 runs (96 to 103 atoms): 309 to 1,253 s each on 16 vCPUs (AMD EPYC, Intel Xeon).", "r²SCAN response to a field in VASP, 4 runs (96 to 103 atoms): 1,561 to 3,845 s each on 16 vCPUs (AMD EPYC, Intel Xeon).", "r²SCAN+rVV10 force constants in VASP, 4 runs (96 to 103 atoms): 641 to 1,507 s each on 16 vCPUs (AMD EPYC, Intel Xeon).", "r²SCAN+rVV10 elastic constants in VASP, 5 runs (96 to 103 atoms): 524 to 1,790 s each on 16 vCPUs (AMD EPYC).", "HSE06 levels in VASP, 4 runs (96 to 103 atoms): 246 to 483 s each on 16 vCPUs (AMD EPYC, Intel Xeon).", "r²SCAN optical spectrum in VASP, 4 runs (96 to 103 atoms): 748 to 1,120 s each on 16 vCPUs (AMD EPYC, Intel Xeon).", "r²SCAN+rVV10 elastic constants in VASP, with no result: 1,597 s on 16 vCPUs (AMD EPYC)."]}